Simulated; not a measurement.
{"formula": "CdSe", "space_group": "P6_3mc", "property": "point defect", "of": {"defect": "As on Se's site", "site": ["Se", "2a", 0, 0, 0.1877]}, "method": {"name": "HSE06 supercell at one k-point, with the atoms held where r²SCAN+rVV10 left them after a search in PBEsol, and corrected for its size", "program": "VASP 6.6.1, with our DFT code for the band gap and the permittivities, and pydefect 0.10.1 for the correction", "known_error": "Only two deep acceptors' levels were checked, which were 0.06 and 0.13 eV deeper than measured; it binds localised holes less deeply than our study in r²SCAN, by up to 2 eV in the widest gaps."}, "notes": ["Charges from +3 to −1 were calculated, in a supercell of 56 atoms whose images lie 11.4 Å apart. There, at one mean-value k-point, away from Γ, VASP relaxed 16 defect structures with PBEsol, and then, with r²SCAN+rVV10, the best at each charge that the defect held. A relaxation stops, often at its first step in the second functional, once it is predicted to gain under 4 meV more in the first or 8 meV in the second, and that gain is counted. One that runs out of steps may have up to 50 meV left. The size correction (after Kumagai and Oba) uses a static permittivity of 9.7 to 9.9 by axis. Of two sites it is on the one that is lowest at a charge of −1, by 0.01 eV in PBEsol. Its other charges were started only there, and on another site its levels may differ.", "Only the nearest neighbours are listed, so longer bonds may be left out.", "The remaining notes are on the crystal's structure and ground state.", "A crystal with this formula and space group has been made, but this one began from another, predicted structure, and needn't have the same arrangement of atoms."], "caution": "Some of these results are doubtful; see the notes after them.", "structure": {"cell": {"a": 4.316, "c": 14.081}, "sites": [["Cd", "2a", 0, 0, 0], ["Cd", "2b", "1/3", "2/3", 0.2501], ["Se", "2a", 0, 0, 0.1877], ["Se", "2b", "1/3", "2/3", 0.4379]], "relaxed_in": "r²SCAN+rVV10", "starting_structure": "a calculated one from the Open Quantum Materials Database"}, "values": {"host_band_gap_eV": 1.55, "stable_charges": [2, 1, 0, -1], "further_charges_may_be_stable": true, "transition_levels": [{"charges": "+2/+1", "above_valence_band_eV": 0.04, "below_conduction_band_eV": 1.51}, {"charges": "+1/0", "above_valence_band_eV": 0.26, "below_conduction_band_eV": 1.3}, {"charges": "0/-1", "above_valence_band_eV": 0.7, "below_conduction_band_eV": 0.85}]}, "ground_state": {"method": "r²SCAN+rVV10", "program": "our DFT code", "energy_above_hull_meV_per_atom": 0, "magnetic_order": "none"}, "notes_on_the_results": {"notes": ["VASP then ran HSE06 on five of the defect's structures and on the perfect cell, with the atoms held. Those are the states that were stable in r²SCAN or might become so, and the hybrid hasn't tested any other charge. The valence-band top is the perfect cell's highest level, moved by r²SCAN's step from its k-point to the true top, and the gap of 1.6 eV is HSE06's by our DFT code.", "As the Fermi level rises through the gap, the defect's charge goes from +2 to +1, then 0, then −1. (+2/+1) lies 0.04 eV above the valence-band top and 1.51 eV below the conduction-band bottom. (+1/0) lies 0.26 eV above the valence-band top and 1.30 eV below the conduction-band bottom. (0/−1) lies 0.70 eV above the valence-band top and 0.85 eV below the conduction-band bottom.", "Counting from the valence-band top, the study from r²SCAN+rVV10's energies, in the same gap, has (0/−1) at 0.81 eV. That study's energy at a charge of 0 isn't plain r²SCAN's, whose self-interaction tends to spread a carrier. The trapped hole's energy is taken from its orbital, as calculated in the same structure without that carrier.", "At a charge of −1, it has 4 Cd at 2.55 Å, where Se had 4 Cd at 2.64 Å. At a charge of 0, with one unpaired electron and 45% of the atoms' spin on one As, it has 4 Cd at 2.57 to 2.68 Å, where Se had 4 Cd at 2.64 Å. At a charge of +1, it has 1 Se at 2.53 Å and 3 Cd at 2.58 to 2.61 Å, where Se had 4 Cd at 2.64 Å (of which 1 Cd is now 4.08 Å away), and lies 0.9 Å off the site, and one Se atom has moved 1.0 Å towards the defect's site. At a charge of +2, with one unpaired electron and 56% of the atoms' spin on one As, it has 1 Se at 2.42 Å and 3 Cd at 2.64 to 2.81 Å, where Se had 4 Cd at 2.64 Å (of which 1 Cd is now 4.40 Å away), and lies 1.1 Å off the site, and one Se atom has moved 1.0 Å towards the defect's site.", "With self-interaction taken out, the study in r²SCAN traps a hole 0.81 eV from the valence-band top, at a charge of 0. Methods can differ by half an eV or more on such a carrier, even on one structure.", "That near the valence-band top, and at so high a charge, (+2/+1) may not lie in the gap at all, given the error of the correction for the cell's size.", "No starting structure put a second hole into the first one's distortion, so a state with two may lie lower than any here, which would deepen its level or add one.", "The charge +1 is stable by only 0.11 eV, which is within this method's error, so it may not be stable at all.", "The remaining notes are on the crystal's structure and ground state.", "At its size, the gap in r²SCAN+rVV10 is typically 20 to 40% too narrow, by our tests, and can be under half the real one."]}, "run_times": {"this_property": ["Our DFT code, r²SCAN single point, 2 runs (8 atoms): 8 s (54 k-points) and 14 s (243 k-points) on 4 vCPUs (AMD EPYC).", "Our DFT code, r²SCAN single point with band energies, 3 runs (8 atoms): from 9 s (54 k-points, bands at 3 k-points) to 13 s (54 k-points, bands at 46 k-points) on 4 vCPUs (AMD EPYC), summing to 34 s.", "Our DFT code, HSE06 single point (8 atoms, 98 k-points): 45 s on 16 vCPUs (AMD EPYC).", "Our DFT code, r²SCAN DFPT Γ-point phonons, permittivity and Born charges with their ground state (8 atoms, 147 k-points, 400-point k-mesh for the density and further k-points of its own for the field's response): 86 s on 16 vCPUs (AMD EPYC).", "pydefect, finite-size charge corrections, 27 runs: 2 to 4 s each on 4 vCPUs, summing to 62 s.", "Its runs, timed or not, include those on the perfect crystal, and the semilocal search for the defect's structures."]}}